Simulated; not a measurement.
{"formula": "ZrP2O6F2", "space_group": "P-3m1", "property": "one free layer's structure and bands, and the energy to peel it off the crystal", "method": {"name": "r²SCAN+rVV10, with HSE06 for the gap that is marked so", "program": "dft", "known_error": "In our tests its exfoliation energies lay within the wide scatter of measurements for three crystals and 35% under the one measurement for a fourth, the gaps of 11 monolayers were on average a fifth narrower than tunnelling spectra give on a substrate (which itself narrows them), and the ionisation energies of three dichalcogenides were within 0.15 eV of the usual values on a substrate, so that with the narrow gaps their affinities came out 0.4 to 0.6 eV too large, while wide-gap BN's ionisation energy was 1.5 eV too small. Those tests were all without HSE06."}, "notes": ["The layer's values leave out spin–orbit coupling.", "The shortest contact between the crystal's layers is O–F.", "The layer was relaxed with about 14 Å of vacuum between its images, keeping its symmetry, and wasn't tested for distortions or unstable vibrations. Its cell is converged to about 0.3% by its stress, with any steps made between relaxations in fixed cells.", "The space group and the ground state are the bulk crystal's, as are the sizes of the errors in the later notes, though their warnings about the method hold for the layer too.", "The remaining notes are on the crystal's structure and ground state.", "The gap in r²SCAN+rVV10 is typically 20 to 30% too narrow, by our tests."], "caution": "Some of these results are doubtful; see the notes after them.", "values": {"exfoliation_energy_meV_per_Å2": 17.2, "exfoliation_energy_meV_per_atom": 40, "layer_band_gap_eV": 4.89, "layer_gap_is_direct": true, "layer_valence_top_at": "Γ", "layer_conduction_bottom_at": "Γ", "layer_band_gap_hse06_eV": 6.09, "layer_ionisation_energy_eV": 8.29, "layer_electron_affinity_eV": 3.4, "layer_magnetic_order": "none", "layer_thickness_between_outermost_nuclei_Å": 6.28, "layer_strain_when_freed_percent": -0.3, "layer_spacing_in_the_crystal_Å": 5.69, "shortest_contact_between_layers_Å": 3.07}, "structure": {"free_layer": {"layer_group_in_its_standard_setting": "p-3m1", "cell": {"a": 5.448, "b": 5.448, "gamma": 120.0}, "columns": ["element", "x", "y", "height_Å"], "atoms": [["Zr", 0.0, 0.0, 0.0], ["P", 0.6667, 0.3333, -1.602], ["P", 0.3333, 0.6667, 1.602], ["O", 0.3589, 0.1794, -1.187], ["O", 0.8206, 0.1794, -1.187], ["O", 0.8206, 0.6411, -1.187], ["O", 0.1794, 0.3589, 1.187], ["O", 0.1794, 0.8206, 1.187], ["O", 0.6411, 0.8206, 1.187], ["F", 0.6667, 0.3333, -3.142], ["F", 0.3333, 0.6667, 3.142]], "relaxed_in": "r²SCAN+rVV10"}, "bulk_crystal": {"cell": {"a": 5.464, "c": 5.695}, "sites": [["Zr", "1a", 0, 0, 0], ["P", "2d", "1/3", "2/3", 0.2771], ["O", "6i", 0.1796, 0.8204, 0.2067], ["F", "2d", "1/3", "2/3", 0.549]], "relaxed_in": "r²SCAN+rVV10", "starting_structure": "a calculated one from the Open Quantum Materials Database"}}, "ground_state": {"method": "r²SCAN+rVV10", "program": "dft", "energy_above_hull_meV_per_atom": 0, "magnetic_order": "none"}, "notes_on_the_results": {"notes": ["Where the edges lie is less sure than the gap, since other valleys may come close.", "In HSE06, by the DFT code, at the same positions and without spin–orbit coupling, the layer's gap is 6.09 eV, direct or nearly so. The crystal's gap in HSE06 is 6.00 eV.", "The remaining notes are on the crystal's structure and ground state.", "The crystal's relaxation began in space group P-3 with 11 atoms in the primitive cell, and ended within 0.03 Å of the higher symmetry of space group P-3m1."]}, "run_times": {"this_property": ["r²SCAN+rVV10 single point, 7 runs (11 atoms): from 7 s (5×5×5 k-mesh) to 13 s (25 k-points, cell with vacuum) on 4 vCPUs (AMD EPYC), summing to 70 s.", "r²SCAN+rVV10 relaxation in a fixed cell, 3 runs (11 atoms, 25 k-points, cell with vacuum): from 16 s (8 steps) to 22 s (6 steps) on 4 vCPUs (AMD EPYC), summing to 55 s.", "r²SCAN+rVV10 single point with band energies (11 atoms, 25 k-points, bands at 33 k-points, cell with vacuum): 8 s on 16 vCPUs (AMD EPYC).", "r²SCAN+rVV10 single point with band energies (11 atoms, 25 k-points, bands at 8 k-points, cell with vacuum): 13 s on 4 vCPUs (AMD EPYC).", "HSE06 single point with band energies (11 atoms, 16 k-points, bands at 2 k-points, cell with vacuum): 19 s on 16 vCPUs (AMD EPYC).", "HSE06 single point (11 atoms, 4×4×4 k-mesh): 9 s on 16 vCPUs (AMD EPYC).", "Together these used 19 vCPU-minutes."]}}